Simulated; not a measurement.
{"formula": "MgAuGa", "space_group": "F-43m", "property": "Mössbauer parameters", "of": {"nucleus": "197Au"}, "method": {"name": "r²SCAN", "program": "dft", "known_error": "In our tests on ten salts, and no alloy, its splittings missed the measured ones by 0.4 mm/s on average, and by as much where they were small."}, "notes": ["The parameters are for atoms at rest. They are calculated with harder PAW data than usual. Velocities are for the γ ray of 77.3 keV.", "The line was fitted to shifts from −1.47 to +2.45 mm/s, so one outside that range may be further off.", "The values leave out spin–orbit coupling."], "structure": {"cell": {"a": 6.196}, "sites": [["Mg", "4a", 0, 0, 0], ["Au", "4c", 0.25, 0.25, 0.25], ["Ga", "4b", 0.5, 0.5, 0.5]], "relaxed_in": "r²SCAN", "starting_structure": "a calculated one from the Alexandria database"}, "values": {"sites": {"Au": {"isomer_shift_mm_per_s": null, "quadrupole_splitting_mm_per_s": 0}}}, "ground_state": {"method": "r²SCAN", "program": "dft", "energy_above_hull_meV_per_atom": 21, "magnetic_order": "none"}, "notes_on_the_results": {"notes": ["At Au the isomer shift comes out as +5.60 mm/s.", "By Löwdin's projections, Au's d orbitals hold 9.67 electrons. These counts move charge from anions to cations, so they compare only between sites with like neighbours, and to about 0.03 electron.", "The isomer shift is against a source in Pt, from the density at the nucleus by a straight line that is fitted to the measured shifts of 12 sites. It misses those by nearly a fifth of their range, so the shift isn't given as a value.", "The remaining notes are on the crystal's structure and ground state.", "The crystal lies 21 meV per atom above another structure of this formula, a measured one (COD 2019455) in space group P-62m."]}, "run_times": {"this_property": ["r²SCAN single point with electric field gradients, 2 runs (3 atoms, 800 eV cutoff): 34 s (19×19×19 k-mesh) and 80 s (26×26×26 k-mesh) on 4 vCPUs (Intel Xeon).", "r²SCAN single point (3 atoms, 15×15×15 k-mesh): 14 s on 4 vCPUs (Intel Xeon).", "Together these used 8.5 vCPU-minutes."]}}